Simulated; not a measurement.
{"formula": "Y2HfN3", "space_group": "I4/mmm", "property": "optical response and colour of a metal", "method": {"name": "r²SCAN", "program": "dft", "known_error": "In our tests on 21 metals, its reflectance near 633 nm missed the measured one by 4 percentage points in the median, but by 19 to 28 in copper, TiN and AuAl₂, and in an earlier test by 38 in VN."}, "notes": ["The spectrum is that of independent particles, without local fields or spin–orbit coupling. The free electrons' damping isn't calculated, but taken as 0.1 eV. The transitions between bands are smeared by 0.1 eV, and their lifetimes, which would smooth peaks and dips, are left out.", "A reflectance is a flat surface's at normal incidence, and the colour is that of its mirror reflection in daylight. They and ε are means over polarisations. The film is free-standing and has that mean ε, and the sunlight is AM1.5G. The sphere is far smaller than the wavelength, and a value for a range is a mean over photon energy. The dip is the lowest clear local minimum from 390 to 750 nm, and its place is only rough.", "The lowest plasmon is taken as the first energy at which ε₁ rises through zero with an ε₂ under 2, or under 5 if that zero is sharp. The strongest peak of energy loss can lie far higher."], "caution": "The crystal's structure or ground state is in some doubt; see the notes after the results.", "structure": {"cell": {"a": 3.371, "c": 14.232}, "sites": [["Y", "4e", 0, 0, 0.3352], ["Hf", "2a", 0, 0, 0], ["N", "2b", 0, 0, 0.5], ["N", "4e", 0, 0, 0.1572]], "relaxed_in": "r²SCAN", "starting_structure": "a calculated one from the Alexandria database"}, "values": {"unscreened_plasma_energy_of_free_electrons_eV": 5.38, "least_unscreened_plasma_energy_over_polarisations_eV": 5.19, "polarisation_of_plasmon_and_onset": "none, as they are those of the mean ε", "lowest_plasmon_eV": 2.02, "interband_onset_eV": null, "width_of_clear_window_above_plasmon_eV": 0.62, "reflectance_percent": {"450 nm": 16, "550 nm": 4, "633 nm": 40, "650 nm": 53}, "permittivity_at_633_nm": {"ε1": -0.55, "ε2": 0.7}, "dip_in_reflectance": {"wavelength_nm": 570, "reflectance_percent": 2}, "interband_ε2": {"0.5 eV": 0.69, "0.75 eV": 0.53, "1 eV": 0.92, "1.25 eV": 1.0, "1.5 eV": 0.79, "2 eV": 0.3, "3 eV": 2.1, "5 eV": 5.1}, "plasmonic_quality_−ε1/ε2_at_633_nm": 0.78, "colour_CIELAB": {"L*": 35, "a*": 44, "b*": -18, "C*": 48}, "sunlight_absorbed_by_an_opaque_piece_percent": 43, "daylight_through_a_10_nm_film_percent": 93, "width_of_hyperbolic_range_eV": 0.0, "absorption_of_a_small_sphere_in_water_um2_per_um3": {"400 to 700 nm": 11, "700 to 1350 nm": 35}, "mean_interband_ε2_from_800_to_2500_nm": 0.81}, "ground_state": {"method": "r²SCAN", "program": "dft", "energy_above_hull_meV_per_atom": 54, "magnetic_order": "none"}, "notes_on_the_results": {"notes": ["The free electrons' plasma energy is 5.38 eV (5.5 across c and 5.2 along c). With the transitions between bands, the lowest plasmon lies at 2.02 eV, where the mean ε₁ rises through zero and ε₂, with the free electrons' part, is 0.64. By axis, the lowest plasmons are: 2.03 eV across c and 2.00 eV along c.", "Up to 8 eV, the mean ε₂ of the transitions between bands has a local peak of 1.3 at 1.2 eV. It is already over 1 at 0.3 eV, the lowest energy that is looked at, so no onset is given. But it falls under 1 higher up. Counting only energies below 5 eV, it stays there longest from 1.26 eV, and that stretch ends at 2.64 eV. It stays under 1 from the plasmon up to 2.64 eV, which is a clear window of 0.62 eV.", "At 633 nm, by axis, ε is −0.65 + 0.63i across c and −0.36 + 0.85i along c. Depending on the polarisation, it reflects 45% across c and 29% along c, a contrast of 16 points.", "Between 0.5 and 5 eV, a small sphere of it in water absorbs with its most prominent peak at 1.70 eV, where its cross-section for each volume is 167 μm² per μm³ and ε is −3.4 + 0.93i. The sphere's plasmon needs ε₁ near −3.5 and a small ε₂.", "The remaining notes are on the crystal's structure and ground state.", "Another structure of this formula, one from OQMD in space group P-3m1, lies 45 meV per atom below the crystal."]}, "run_times": {"this_property": ["r²SCAN single point with independent-particle optics (6 atoms, 800 k-points, 400-point k-mesh for the optics, 74 bands, k·p interpolation between the k-points): 38 s on 4 vCPUs (AMD EPYC)."]}}